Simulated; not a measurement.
{"formula": "CsTcF5", "space_group": "Imma", "property": "effective masses", "method": {"name": "r²SCAN without spin–orbit coupling or phonons, as the bare bands' conductivity masses, averaged over each edge's carriers at 300 K", "program": "The DFT code and BoltzTraP2 26.3.1", "known_error": "We have no test on magnets or on bands as narrow as its holes', whose masses depend strongly on the functional, and whose real carriers often hop as small polarons."}, "notes": ["A carrier's mass is the harmonic mean over directions.", "The distance to the next band is the least at one k-point, among the states within 0.1 eV of the edge.", "The moments are held in their order, which a real crystal may have lost at 300 K. Another order, even of nearly the same energy, can halve or double a heavy mass.", "Values are capped at 50 mₑ. A heavier mass is only rough, and the interpolation's noise can make it far too light.", "Coordinates of k are in the reciprocal axes of the conventional cell.", "The remaining notes are on the crystal's structure and ground state.", "r²SCAN can choose the wrong magnetic order, or give one to a crystal that really has none."], "caution": "Some of these results are doubtful; see the notes after them.", "values": {"electron_mass_mₑ": 1.2, "electron_masses_by_direction_mₑ": {"along a": 0.42, "along c": 32, "along b": 43}, "electron_density_of_states_mass_mₑ": 4.4, "effective_density_of_conduction_states_at_300_K_per_cm3": 2.3e+20, "conduction_bottom_at": "Γ", "distance_to_the_next_conduction_band_of_its_spin_eV": 0.33, "hole_mass_mₑ": "over 50", "hole_masses_by_direction_mₑ": {"along b": "over 50", "along c": "over 50", "along a": "over 50"}, "hole_density_of_states_mass_mₑ": 38, "effective_density_of_valence_states_at_300_K_per_cm3": 5.9e+21, "valence_top_at": "zone-boundary point k = (0.5, 0, 0.5)", "distance_to_the_next_valence_band_of_its_spin_eV": 0.56}, "structure": {"cell": {"a": 7.868, "b": 8.494, "c": 8.394}, "sites": [["Cs", "4e", 0, 0.25, 0.7259], ["Tc", "4c", 0.25, 0.25, 0.25], ["F", "4e", 0, 0.25, 0.2979], ["F", "8g", 0.25, 0.0242, 0.25], ["F", "8i", 0.2112, 0.25, 0.0248]], "relaxed_in": "r²SCAN", "starting_structure": "a calculated one from the Alexandria database"}, "ground_state": {"method": "r²SCAN", "program": "dft", "energy_above_hull_meV_per_atom": 39, "magnetic_order": "antiferromagnetic"}, "notes_on_the_results": {"notes": ["Holes, whose edge lies at the zone-boundary point k = (0.5, 0, 0.5): 760 mₑ along b, 790 along c and 1800 along a, with a harmonic mean of 950. Their density-of-states mass, with all bands and valleys, is 38.1 mₑ. At the edge's own wavevector, the next band of its spin lies 0.57 eV lower. Among the states within 0.1 eV of the edge, that vertical distance falls to about 0.56 eV.", "The gap of these bands, 1.95 eV, is well under HSE06's, 3.54, so their edges may be other states than the real ones, or have other shapes.", "The remaining notes are on the crystal's structure and ground state.", "The crystal lies 39 meV per atom above another structure of this formula, one built by analogy with a form of RbCrF₅, in space group Pmc2_1.", "Without a U, the gap in r²SCAN of a compound with moments on an open d shell can be several times too narrow."]}, "run_times": {"this_property": ["r²SCAN single point with band energies, 6 runs (14 atoms, 192 k-points, spin-polarised): from 23 s (bands at 60 k-points) to 89 s (bands at 264 k-points) on 16 vCPUs (Intel Xeon), summing to 5.7 min.", "BoltzTraP2, band interpolation and Boltzmann transport (14 atoms, 6 bands, 806 irreducible k-points): 45 s on 4 vCPUs (AMD EPYC).", "Together these used 93 vCPU-minutes."]}}